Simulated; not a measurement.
{"formula": "Yb(BH4)2", "space_group": "Fddd", "property": "effective masses", "method": {"name": "r²SCAN without spin–orbit coupling or phonons, as the bare bands' conductivity masses, averaged over each edge's carriers at 300 K", "program": "The DFT code and BoltzTraP2 26.3.1"}, "notes": ["A carrier's mass is the harmonic mean over directions.", "The distance to the next band is the least at one k-point, among the states within 0.1 eV of the edge.", "A density-of-states mass gives the effective density of states at 300 K, and can lie under the conductivity mass where a band isn't parabolic.", "Spin–orbit coupling on its heavy atoms can change the masses markedly.", "Values are capped at 50 mₑ. A heavier mass is only rough, and the interpolation's noise can make it far too light.", "r²SCAN puts ytterbium's filled 4f states too high, so the holes here may be theirs where a real crystal's aren't.", "The remaining notes are on the crystal's structure and ground state.", "r²SCAN binds trivalent Yb too weakly, by about 0.6 eV for each Yb atom beyond its usual error, and divalent YbCl₂ by 0.4, in our tests against measurement.", "r²SCAN puts ytterbium's filled 4f states too high, so the real gap may be much wider than r²SCAN's.", "The ground state's two gaps alone don't show whether spin–orbit coupling has inverted the bands.", "With spin–orbit coupling a gap in r²SCAN is usually too narrow, unless the bands are inverted, so it needn't be nearer the real one than the gap without."], "caution": "Some of these results are doubtful; see the notes after them.", "structure": {"origin_choice": 2, "cell": {"a": 7.331, "b": 8.596, "c": 12.667}, "sites": [["Yb", "8a", 0.125, 0.125, 0.125], ["B", "16g", 0.125, 0.125, 0.3524], ["H", "32h", 0.0126, 0.3705, 0.2031], ["H", "32h", 0.1094, 0.0104, 0.4079]], "relaxed_in": "r²SCAN", "starting_structure": "a calculated one from the Open Quantum Materials Database"}, "values": {"electron_mass_mₑ": 0.51, "electron_masses_by_direction_mₑ": {"along b": 0.38, "along a": 0.46, "along c": 0.93}, "electron_density_of_states_mass_mₑ": 0.53, "effective_density_of_conduction_states_at_300_K_per_cm3": 9.8e+18, "conduction_bottom_at": "Γ", "distance_to_the_next_conduction_band_eV": 0.88, "hole_mass_mₑ": "over 50", "hole_masses_by_direction_mₑ": {"along b": "over 50", "along a": "over 50", "along c": "over 50"}, "hole_density_of_states_mass_mₑ": 34, "effective_density_of_valence_states_at_300_K_per_cm3": 5e+21, "valence_top_at": "Γ", "distance_to_the_next_valence_band_eV": 0.0}, "ground_state": {"method": "r²SCAN", "program": "dft", "energy_above_hull_meV_per_atom": 0, "magnetic_order": "none"}, "notes_on_the_results": {"notes": ["Holes, whose edge lies at Γ: 56 mₑ along b, 75 along a and 75 along c, with a harmonic mean of 67. Their density-of-states mass, with all bands and valleys, is 34.1 mₑ. At the edge's own wavevector, the next band lies 0.02 eV lower. Among the states within 0.1 eV of the edge, that vertical distance falls to zero.", "The gap of these bands, 0.61 eV, is well under HSE06's, 2.75, so their edges may be other states than the real ones, or have other shapes.", "The remaining notes are on the crystal's structure and ground state.", "The crystal's relaxation began in space group Fdd2 with 22 atoms in the primitive cell, and ended within 0.03 Å of the higher symmetry of space group Fddd."], "on_the_method": {"known_error": "We have no test on bands as narrow as its holes', whose masses depend strongly on the functional, and whose real carriers often hop as small polarons."}}, "run_times": {"this_property": ["r²SCAN single point with band energies, 5 runs (22 atoms, 128 k-points): from 5 s (bands at 58 k-points) to 21 s (bands at 320 k-points) on 16 vCPUs, summing to 60 s.", "r²SCAN single point with band energies (22 atoms, 128 k-points, bands at 9 k-points): 18 s on 4 vCPUs (Intel Xeon).", "BoltzTraP2, band interpolation and Boltzmann transport (22 atoms, 15 bands, 224 irreducible k-points): 32 s on 4 vCPUs (AMD EPYC).", "Together these used 19 vCPU-minutes."]}}